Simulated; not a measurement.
{"formula": "NbSe5", "space_group": "Cmcm", "property": "band gap", "method": {"name": "HSE06, without phonons or spin–orbit coupling", "program": "dft", "known_error": "In our tests HSE06 closed several narrow gaps, of up to 0.3 eV, and an optical one of 0.75 eV. A zero can also be false where the real crystal has a lower symmetry."}, "notes": ["The calculation keeps the crystal's symmetry, so it could miss a gap that needs orbitals or charges to order, or atoms to pair."], "values": {"band_gap_eV": 0.0}, "structure": {"cell": {"a": 3.522, "b": 13.609, "c": 12.481}, "sites": [["Nb", "4c", 0, 0.1965, 0.25], ["Se", "4c", 0, 0.8393, 0.25], ["Se", "8f", 0, 0.2901, 0.063], ["Se", "8f", 0, 0.4255, 0.6572]], "relaxed_in": "r²SCAN+rVV10", "starting_structure": "a calculated one from the Alexandria database"}, "ground_state": {"method": "r²SCAN+rVV10", "program": "dft", "energy_above_hull_meV_per_atom": 61, "band_gap_eV": 0.0, "magnetic_order": "none"}, "run_times": {"this_property": ["HSE06 single point with band energies (12 atoms, 80 k-points, bands at 7 k-points): 5.6 min on 16 vCPUs (AMD EPYC).", "HSE06 single point (12 atoms, 80 k-points): 3.2 min on 16 vCPUs (AMD EPYC).", "Together these used 2.3 vCPU-hours."]}}